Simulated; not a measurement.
{"formula": "Sr3Fe2MoO9", "space_group": "C2/m", "property": "effective masses", "method": {"name": "r²SCAN+U without spin–orbit coupling or phonons, as the bare bands' conductivity masses, averaged over each edge's carriers at 300 K", "program": "The DFT code and BoltzTraP2 26.3.1", "known_error": "We have no test on magnets, whose masses depend strongly on the functional and the U."}, "notes": ["A carrier's mass is the harmonic mean over directions.", "The distance to the next band is the least at one k-point, among the states within 0.1 eV of the edge.", "The moments are held in their order, which a real crystal may have lost at 300 K. Another order, even of nearly the same energy, can halve or double a heavy mass.", "Values are capped at 50 mₑ. A heavier mass is only rough, and the interpolation's noise can make it far too light.", "These masses can depend strongly on the U, and with the same U two codes differed by a quarter in one of our tests. Real carriers in such a crystal may hop as small polarons, which are left out.", "The remaining notes are on the crystal's structure and ground state.", "In our tests on oxides, the gap in r²SCAN with a U missed measured ones by 0.5 eV on average, and was about as often too wide as too narrow.", "r²SCAN+U can choose the wrong magnetic order, or give one to a crystal that really has none."], "values": {"electron_mass_mₑ": 1.8, "electron_masses_by_direction_mₑ": {"along c": 0.63, "normal to the bc plane": 24, "along b": "over 50"}, "electron_density_of_states_mass_mₑ": 4.0, "effective_density_of_conduction_states_at_300_K_per_cm3": 2e+20, "distance_to_the_next_conduction_band_of_its_spin_eV": 0.11, "hole_mass_mₑ": 1.4, "hole_masses_by_direction_mₑ": {"along b": 0.72, "at 2° from c": 1.8, "at 2° from the normal to the bc plane": 7.3}, "hole_density_of_states_mass_mₑ": 3.4, "effective_density_of_valence_states_at_300_K_per_cm3": 1.6e+20, "distance_to_the_next_valence_band_of_its_spin_eV": 0.0}, "structure": {"cell": {"a": 17.563, "b": 7.934, "c": 5.549, "beta": 108.28}, "sites": [["Sr", "4g", 0, 0.2345, 0], ["Sr", "8j", 0.1598, 0.2417, 0.6571], ["Fe", "2c", 0, 0, 0.5], ["Fe", "2d", 0, 0.5, 0.5], ["Fe", "4i", 0.164, 0, 0.1633], ["Mo", "4i", 0.3325, 0, 0.8351], ["O", "4h", 0, 0.2555, 0.5], ["O", "4i", 0.0777, 0, 0.3046], ["O", "4i", 0.094, 0, 0.8226], ["O", "4i", 0.2424, 0, 0.5354], ["O", "4i", 0.2662, 0, 0.0486], ["O", "4i", 0.4017, 0, 0.6267], ["O", "4i", 0.4257, 0, 0.1281], ["O", "8j", 0.1699, 0.2583, 0.1692]], "relaxed_in": "r²SCAN+U (U = 2.5 eV on Fe and 2.7 eV on Mo)", "starting_structure": "a calculated one from the Materials Project"}, "ground_state": {"method": "r²SCAN+U", "program": "dft", "energy_above_hull_meV_per_atom": 1, "magnetic_order": "antiferromagnetic"}, "notes_on_the_results": {"notes": ["Electrons: 0.63 mₑ along c, 24.4 normal to the bc plane and over 1200 along b, with a harmonic mean of 1.85. Their density-of-states mass, with all bands and valleys, is 3.95 mₑ. At the edge's own wavevector, the next band of its spin lies 0.33 eV higher. Among the states within 0.1 eV of the edge, that vertical distance falls to about 0.11 eV.", "The magnetic cell is twice as large as the crystal's primitive cell. That folds the bands, so the next band can be the same one, brought from another wavevector."]}, "run_times": {"this_property": ["r²SCAN+U single point with band energies, 10 runs (60 atoms, 60 k-points, spin-polarised): from 59 s (bands at 1 k-point) to 5.0 min (bands at 181 k-points) on 16 vCPUs, summing to 38 min.", "BoltzTraP2, band interpolation and Boltzmann transport (60 atoms, 24 bands, 577 irreducible k-points): 16 s on 4 vCPUs (AMD EPYC).", "Together these used 10 vCPU-hours."]}}